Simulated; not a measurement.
{"series": "Guests making the same hops into vacancies of amorphous Ti₄₇N₃₃O₂₀, in which only the guest changes", "guest": "Si", "host": "amorphous Ti₄₇N₃₃O₂₀", "what": "One Si atom on a site of Ti, hopping into a vacancy of that site's element beside it. A real glass needn't diffuse by vacancies, which can close up, above all when it's warm.", "method": "Plane-wave PAW DFT in our DFT code, in neutral cells at the host's own lattice, with a Gaussian smearing of 0.1 eV and no vibrational terms. r²SCAN relaxed the atoms to about 0.025 eV/Å, and ran climbing-image elastic bands to 0.06, at the one k-point (¼, ¼, ¼) and without the program's default test that a top has only one unstable direction. Its energies are single points with a search for lower electronic states, on a shifted 2×2×2 mesh, with a smooth cutoff centred on 540 eV, and are extrapolated to no smearing. PBEsol and RPBE have the same structures, scaled to the host's volume in that functional, with no relaxation or search of their own, so a very low barrier can come out negative. They start from r²SCAN's state, or for a foreign guest from V to Ni afresh, with a moment on it.", "search": "The learned potential PET-MAD-S 1.6 tried 24 random vacancies, each with up to three of its nearest like atoms. 20 stayed open at both ends of a hop with a barrier, and each took its easiest such hop. r²SCAN ran 12 of them for the host's own atom, and these are among those that it confirmed. So they aren't a fair sample of all its sites, and probably favour that atom over a guest. A guest starts from that atom's band. The potential also relaxed three bowed paths for it, and r²SCAN ran the lowest that went another way, if that was about as low. Other neighbours' hops, and the vacancy's way back round the guest, weren't tried.", "definitions": "The substitution energy is that of exchanging a host atom for the guest, with both elements as reservoirs. It and the binding count from any lower state to which the host relaxed once its atom was put back (host_settled_by_eV). A vacancy's formation energy is against its own element too. The binding is positive where the guest makes the vacancy cheaper to form. The barrier is the path's top over its start. The activation over the host's own atom is the guest's barrier, less that atom's on the same hop and less the binding. An element's reference is its crystal, relaxed in each functional: diamond-type Si; hexagonal close-packed Ti. A rate is (kT/h) exp(−barrier/kT), with that prefactor assumed, for a guest that is already at the start. It ignores the hop back, and so is no rate of diffusion. Neighbours lie within 0.45 Å of the sum of the two covalent radii. Charges and volumes are Bader's, and are null where the program warned of unstable basins at or beside the guest, and for Be, whose charges proved erratic. Moments are Hirshfeld's, and in a host that is otherwise no magnet a small one on the cell alone may be an artefact. atoms_near lists those within 3.6 Å of the guest, by their x, y and z from it in Å. band is at the one k-point, and gives each image's distance of the guest from its start in Å, and its energy in eV. Of the other bands, an unfinished one was usually stopped as too high, so its top is no saddle, and one to no well ends under 0.05 eV below its top. band's_warnings are the program's own codes. estimated_change_at_a_relaxed_volume_eV comes from the pressures and the bulk modulus, and isn't included in any value.", "lab_check": "This sort of host hasn't been checked. In metallic glasses, changes between guests in the main method's mean activation over the host's own atom missed those in measured activation energies of diffusion by 105% of their size.", "known_errors": "Sites differ, and one guest's barriers in one host scatter by a median 60% of their mean. A missed path leaves a barrier too high. Twice as many bowed paths from another seed moved 48 barriers by a mean of 0.000 eV (0.0% of their mean size). Going from the one k-point to the mesh moved 1309 barriers of voids and vacancies by a mean of 0.05 eV (5% of their mean size), and a 3×3×3 mesh then moved 16 voids' barriers by a mean of 0.02 eV (1% of their mean size). VASP's r²SCAN, on the same structures, differed from 23 barriers by a mean of 0.005 eV (0.5% of their mean size). The test of a top's order left 13 voids' barriers unchanged, 12 of them in metallic glasses. Three more, in trial cells of nitrides, gave no comparison, as the repeat found a lower start. No larger cell was tried.", "the_host": {"cells": "3 periodic cells with no surface, chosen from four or five for a low energy and no strong Bragg peak, though so small a cell can be partly ordered or demixed. Learned potentials quenched them from the melt (NEP89, under 1 GPa, at about 400 K/ps; PET-MAD-S 1.6 at about 700 K/ps), with springs to keep hot anions from pairing. The learned PET-MAD-S 1.6 annealed each briefly and kept whichever of 400 or more local disturbances, swaps of unlike atoms among them, lowered it, and r²SCAN relaxed it to about zero stress. Such a glass can still settle further, and a deposited film can be more porous, less pure or crystalline.", "atoms_in_a_cell": {"N": 40, "O": 24, "Ti": 56}, "in_r²SCAN_without_spin": {"density_g_cm3": 4.66, "one_cell's_rough_bulk_modulus_GPa": 180, "states_at_the_Fermi_level_per_eV_and_atom": 0.39, "mean_Bader_charges_e": {"N": -1.72, "O": -1.32, "Ti": 1.79}}}, "over_the_hops": {"on_Ti_sites": {"substitution_energy_eV": {"count": 4, "mean": {"r²SCAN": 3.24, "PBEsol": 3.03, "RPBE": 2.94}, "r²SCAN's_range": [2.31], "r²SCAN's_standard_error": 0.34, "methods'_agreement_beyond_0.05_eV": {"on_each_member's_sign": {"agree": 4, "disagree": 0}, "on_each_pair's_order": {"agree": 5, "disagree": 1}}}, "binding_to_the_vacancy_eV": {"count": 1, "mean": {"r²SCAN": 0.53, "PBEsol": 0.45, "RPBE": 0.51}, "methods'_agreement_beyond_0.05_eV": {"on_each_member's_sign": {"agree": 1, "disagree": 0}}}, "barrier_eV": {"count": 4, "mean": {"r²SCAN": 0.74, "PBEsol": 0.79, "RPBE": 0.74}, "r²SCAN's_range": [0.46, 1.24], "r²SCAN's_standard_error": 0.17, "methods'_agreement_beyond_0.05_eV": {"on_each_member's_sign": {"agree": 4, "disagree": 0}, "on_each_pair's_order": {"agree": 5, "disagree": 1}}}, "activation_over_the_host's_own_atom_eV": {"count": 1, "mean": {"r²SCAN": -1.01, "PBEsol": -1.02, "RPBE": -0.88}, "methods'_agreement_beyond_0.05_eV": {"on_each_member's_sign": {"agree": 1, "disagree": 0}}}}}, "hops": [{"hop": 1, "cell": 1, "between_sites_of": "Ti", "no_binding": "The guest's places with and without the vacancy are 1.6 Å apart, so the difference between two sites might count as binding.", "doubts": ["At the start, the guest lies over 1 Å from its place in the hop of the host's own atom."], "barrier_eV": {"r²SCAN": 1.24, "PBEsol": 1.31, "RPBE": 1.08}, "end_over_start_eV": {"r²SCAN": 0.02, "PBEsol": 0.17, "RPBE": 0.07}, "substitution_energy_eV": {"r²SCAN": 3.44, "PBEsol": 3.06, "RPBE": 3.12}, "barrier_of_the_host's_own_atom_eV": {"r²SCAN": 1.15, "PBEsol": 1.36, "RPBE": 1.15}, "vacancy's_formation_energy_with_no_guest_eV": {"r²SCAN": 2.46, "PBEsol": 2.42, "RPBE": 1.74}, "log10_of_the_hop's_rate_per_s": {"100 °C": {"r²SCAN": -3.9, "PBEsol": -4.8, "RPBE": -1.7, "spread": 3.1}, "400 °C": {"r²SCAN": 3.9, "PBEsol": 3.4, "RPBE": 5.1, "spread": 1.7}}, "in_r²SCAN": {"with_no_vacancy": {"distance_from_the_site_Å": 0.2, "neighbours": {"N": {"count": 3, "shortest_Å": 1.85, "mean_Å": 1.92}, "O": {"count": 2, "shortest_Å": 1.77, "mean_Å": 1.78}, "Ti": {"count": 7, "shortest_Å": 2.69, "mean_Å": 2.91}}, "charge_e": 2.79, "volume_Å³": 4.7, "moment_μB": 0.0, "cell's_moment_μB": 0.9}, "at_the_start": {"neighbours": {"N": {"count": 1, "shortest_Å": 1.72, "mean_Å": 1.72}, "O": {"count": 3, "shortest_Å": 1.66, "mean_Å": 1.68}, "Ti": {"count": 3, "shortest_Å": 2.81, "mean_Å": 2.94}}, "charge_e": 3.25, "volume_Å³": 3.3, "moment_μB": 0.0, "cell's_moment_μB": 1.0, "atoms_near": "O -1.21 1.13 -0.07; O 1.13 1.02 0.71; O 0.20 -1.39 0.95; N -0.20 -0.69 -1.56; Ti -1.93 0.74 -1.90; Ti 0.19 -2.78 -0.94; O 2.87 -0.18 -1.03; Ti 0.09 2.49 1.80; N -0.27 0.85 3.02; N -1.82 -2.61 -0.22; Ti 1.70 0.52 2.78; O 2.91 -0.71 1.50; Ti 3.25 0.99 0.50; N -3.17 -0.39 1.51; Ti -0.90 -3.04 1.66"}, "at_the_top": {"neighbours": {"N": {"count": 1, "shortest_Å": 1.65, "mean_Å": 1.65}, "O": {"count": 2, "shortest_Å": 1.61, "mean_Å": 1.61}, "Ti": {"count": 2, "shortest_Å": 2.73, "mean_Å": 2.89}}, "charge_e": 3.1, "volume_Å³": 4.6, "moment_μB": 0.0, "cell's_moment_μB": 0.8, "atoms_near": "O -1.34 0.86 0.15; O 0.92 0.43 1.25; N -0.31 -1.19 -1.09; Ti -2.33 0.01 -1.42; O 2.56 -0.95 -0.41; O 0.82 2.07 -1.63; O 0.21 -2.49 1.46; Ti -0.13 1.81 2.46; Ti 3.09 0.23 1.10; Ti -0.13 -3.29 -0.45; Ti -0.36 -1.62 -3.10; N 3.08 1.81 -0.06"}, "moving_most_across_the_top": "the guest", "at_the_end": {"neighbours": {"N": {"count": 1, "shortest_Å": 1.71, "mean_Å": 1.71}, "O": {"count": 3, "shortest_Å": 1.66, "mean_Å": 1.66}, "Ti": {"count": 2, "shortest_Å": 2.73, "mean_Å": 2.89}}, "charge_e": 3.26, "volume_Å³": 3.0, "moment_μB": 0.0, "cell's_moment_μB": 1.1}, "jump_Å": 1.42, "neighbours_left_behind": 2, "other_atoms_that_moved_over_1_Å": [], "band": [[0.0, 0.0], [0.1, 0.05], [0.4, 0.81], [0.9, 1.23], [1.3, 0.83], [1.5, 0.16], [1.5, 0.09], [1.4, 0.05]], "moved_with_spin": false, "rise_in_the_cell's_pressure_from_start_to_top_GPa": 0.53, "estimated_change_at_a_relaxed_volume_eV": {"barrier": 0.0}}}, {"hop": 2, "cell": 1, "between_sites_of": "Ti", "no_binding": "The guest's places with and without the vacancy are 1.3 Å apart, so the difference between two sites might count as binding.", "barrier_eV": {"r²SCAN": 0.72, "PBEsol": 0.8, "RPBE": 0.74}, "end_over_start_eV": {"r²SCAN": -1.64, "PBEsol": -1.7, "RPBE": -1.34}, "substitution_energy_eV": {"PBEsol": 3.68, "RPBE": 3.55}, "barrier_of_the_host's_own_atom_eV": {"r²SCAN": 0.71, "PBEsol": 0.8, "RPBE": 0.75}, "vacancy's_formation_energy_with_no_guest_eV": {"r²SCAN": 2.74, "PBEsol": 3.13, "RPBE": 2.19}, "log10_of_the_hop's_rate_per_s": {"100 °C": {"r²SCAN": 3.1, "PBEsol": 2.1, "RPBE": 2.9, "spread": 1.0}, "400 °C": {"r²SCAN": 7.7, "PBEsol": 7.2, "RPBE": 7.6, "spread": 0.5}}, "in_r²SCAN": {"with_no_vacancy": {"distance_from_the_site_Å": 0.7, "neighbours": {"N": {"count": 3, "shortest_Å": 1.79, "mean_Å": 1.83}, "Ti": {"count": 6, "shortest_Å": 2.5, "mean_Å": 2.74}}, "charge_e": 1.86, "volume_Å³": 9.3, "moment_μB": 0.0, "cell's_moment_μB": 0.4}, "at_the_start": {"neighbours": {"N": {"count": 4, "shortest_Å": 1.75, "mean_Å": 1.79}, "Ti": {"count": 4, "shortest_Å": 2.54, "mean_Å": 2.83}}, "charge_e": 3.08, "volume_Å³": 3.6, "moment_μB": 0.0, "cell's_moment_μB": 0.9, "atoms_near": "N 1.67 0.32 -0.43; N -1.40 0.37 -1.01; N 0.09 -1.74 -0.39; N -0.88 0.09 1.62; Ti -2.02 -1.48 -0.43; N 0.06 2.50 0.61; Ti -1.25 2.30 -0.93; Ti 2.17 -1.80 -0.55; Ti 0.48 0.12 3.08; N 2.19 0.39 2.27; Ti -1.27 2.17 2.06; N 0.51 -1.94 2.64; Ti 3.26 0.42 0.59; Ti 0.11 -3.25 1.00; Ti 1.56 2.96 -0.70; Ti -1.52 -1.67 2.71; Ti 0.02 -2.85 -2.12; O 0.02 2.80 -2.21; O -2.98 1.93 0.58"}, "at_the_top": {"neighbours": {"N": {"count": 3, "shortest_Å": 1.72, "mean_Å": 1.73}, "Ti": {"count": 3, "shortest_Å": 2.61, "mean_Å": 2.73}}, "charge_e": 2.88, "volume_Å³": 5.0, "moment_μB": 0.0, "cell's_moment_μB": 1.0, "atoms_near": "N 1.68 0.28 -0.22; N -1.51 0.37 -0.75; N 0.00 -1.73 -0.12; N -1.30 0.08 2.14; N -0.07 2.41 0.79; Ti -2.15 -1.47 -0.15; Ti -1.18 2.31 -0.97; Ti 2.10 -1.86 -0.29; O 0.37 2.11 -1.90; Ti 1.60 2.77 -0.41; N 2.04 0.37 2.50; Ti 0.30 0.12 3.31; Ti -0.12 -2.84 -1.85; Ti 3.26 0.35 0.89; Ti -1.41 2.11 2.27; N 0.36 -1.45 -3.07; N 0.35 -1.95 2.88; Ti -0.01 -3.26 1.26"}, "moving_most_across_the_top": "the guest", "at_the_end": {"neighbours": {"N": {"count": 4, "shortest_Å": 1.78, "mean_Å": 1.83}, "O": {"count": 1, "shortest_Å": 1.92, "mean_Å": 1.92}, "Ti": {"count": 6, "shortest_Å": 2.83, "mean_Å": 2.9}}, "charge_e": 3.16, "volume_Å³": 3.3, "moment_μB": 0.0, "cell's_moment_μB": 0.0}, "jump_Å": 1.68, "neighbours_left_behind": 2, "other_atoms_that_moved_over_1_Å": ["O 1.1"], "band": [[0.0, 0.0], [0.0, 0.26], [0.3, 0.67], [1.0, 0.0], [1.6, -1.37], [1.6, -1.78], [1.6, -1.8], [1.6, -1.74], [1.7, -1.66]], "band's_warnings": ["neb_end_point"], "moved_with_spin": false, "rise_in_the_cell's_pressure_from_start_to_top_GPa": -0.32, "estimated_change_at_a_relaxed_volume_eV": {"barrier": 0.01}}}, {"hop": 3, "cell": 2, "between_sites_of": "Ti", "no_binding": "Beside the vacancy the guest led to an arrangement that is lower for the host's own atom too, and that gain would count as binding.", "barrier_eV": {"r²SCAN": 0.55, "PBEsol": 0.54, "RPBE": 0.46}, "end_over_start_eV": {"r²SCAN": -0.65, "PBEsol": -0.37, "RPBE": -0.45}, "substitution_energy_eV": {"r²SCAN": 2.31, "PBEsol": 2.25, "RPBE": 2.12}, "barrier_of_the_host's_own_atom_eV": {"r²SCAN": 0.88, "PBEsol": 0.92, "RPBE": 0.84}, "vacancy's_formation_energy_with_no_guest_eV": {"r²SCAN": 2.26, "PBEsol": 2.71, "RPBE": 1.71}, "log10_of_the_hop's_rate_per_s": {"100 °C": {"r²SCAN": 5.5, "PBEsol": 5.6, "RPBE": 6.6, "spread": 1.1}, "400 °C": {"r²SCAN": 9.0, "PBEsol": 9.1, "RPBE": 9.7, "spread": 0.7}}, "in_r²SCAN": {"with_no_vacancy": {"distance_from_the_site_Å": 0.3, "neighbours": {"N": {"count": 3, "shortest_Å": 1.73, "mean_Å": 1.74}, "O": {"count": 1, "shortest_Å": 1.68, "mean_Å": 1.68}, "Ti": {"count": 5, "shortest_Å": 2.61, "mean_Å": 2.87}}, "charge_e": 3.17, "volume_Å³": 3.1, "moment_μB": 0.0, "cell's_moment_μB": 0.1}, "at_the_start": {"neighbours": {"N": {"count": 4, "shortest_Å": 1.8, "mean_Å": 1.86}, "O": {"count": 1, "shortest_Å": 1.76, "mean_Å": 1.76}, "Ti": {"count": 4, "shortest_Å": 2.76, "mean_Å": 2.83}}, "charge_e": 3.14, "volume_Å³": 3.5, "moment_μB": 0.0, "cell's_moment_μB": 0.1, "atoms_near": "O -0.70 -1.43 -0.74; N -0.15 -0.49 1.73; N 0.64 1.21 -1.19; N 1.80 -0.60 -0.01; N -1.74 0.80 0.18; Ti 1.46 -1.71 1.60; Ti -1.70 0.70 2.09; Ti 1.87 -0.51 -2.12; Ti -2.71 -0.82 -0.70; N -1.90 0.24 -2.49; Ti -0.47 1.49 -2.80; Ti -0.81 -1.47 -2.89; Ti 0.01 3.33 -0.65; Ti -1.16 -2.74 1.66; Ti 0.88 0.40 3.41; Ti 2.48 2.05 -1.57; Ti -2.81 1.75 -1.41"}, "at_the_top": {"neighbours": {"N": {"count": 4, "shortest_Å": 1.82, "mean_Å": 1.84}, "Ti": {"count": 4, "shortest_Å": 2.61, "mean_Å": 2.83}}, "charge_e": 2.61, "volume_Å³": 6.4, "moment_μB": 0.0, "cell's_moment_μB": 0.2, "atoms_near": "N 0.55 0.82 -1.53; N -0.34 -0.96 1.51; N 1.62 -0.84 -0.12; N -1.86 0.36 -0.12; O -0.86 -2.07 -1.09; Ti -1.84 0.25 1.83; Ti 1.27 -2.15 1.39; Ti -0.11 2.80 -0.80; Ti 1.60 -0.99 -2.25; Ti -2.69 -1.33 -1.00; N 1.56 1.53 2.39; Ti 0.75 -0.04 3.21; Ti -0.63 1.05 -3.09; Ti -0.21 2.64 2.15; N -2.05 -0.22 -2.75; Ti 2.39 1.61 -1.91; O 1.89 2.99 -0.55; Ti -2.93 1.27 -1.65"}, "moving_most_across_the_top": "the guest", "at_the_end": {"neighbours": {"N": {"count": 4, "shortest_Å": 1.79, "mean_Å": 1.88}, "Ti": {"count": 6, "shortest_Å": 2.72, "mean_Å": 2.84}}, "charge_e": 2.3, "volume_Å³": 7.3, "moment_μB": 0.0, "cell's_moment_μB": 0.3}, "jump_Å": 1.45, "neighbours_left_behind": 3, "other_atoms_that_moved_over_1_Å": [], "band": [[0.0, 0.0], [0.6, 0.53], [0.9, 0.46], [1.2, -0.01], [1.5, -0.15], [1.5, -0.38], [1.4, -0.61]], "moved_with_spin": false, "rise_in_the_cell's_pressure_from_start_to_top_GPa": 0.06, "estimated_change_at_a_relaxed_volume_eV": {"barrier": 0.0}}}, {"hop": 4, "cell": 3, "between_sites_of": "Ti", "barrier_eV": {"r²SCAN": 0.46, "PBEsol": 0.53, "RPBE": 0.67}, "end_over_start_eV": {"r²SCAN": -0.95, "PBEsol": -0.79, "RPBE": -0.53}, "substitution_energy_eV": {"r²SCAN": 3.27, "PBEsol": 3.13, "RPBE": 2.99}, "binding_to_the_vacancy_eV": {"r²SCAN": 0.53, "PBEsol": 0.45, "RPBE": 0.51}, "activation_over_the_host's_own_atom_eV": {"r²SCAN": -1.01, "PBEsol": -1.02, "RPBE": -0.88}, "barrier_of_the_host's_own_atom_eV": {"r²SCAN": 0.94, "PBEsol": 1.1, "RPBE": 1.04}, "vacancy's_formation_energy_with_no_guest_eV": {"r²SCAN": 1.98, "PBEsol": 2.32, "RPBE": 1.37}, "log10_of_the_hop's_rate_per_s": {"100 °C": {"r²SCAN": 6.7, "PBEsol": 5.8, "RPBE": 3.8, "spread": 2.9}, "400 °C": {"r²SCAN": 9.7, "PBEsol": 9.2, "RPBE": 8.1, "spread": 1.6}}, "in_r²SCAN": {"with_no_vacancy": {"distance_from_the_site_Å": 0.5, "neighbours": {"N": {"count": 3, "shortest_Å": 1.76, "mean_Å": 1.78}, "Ti": {"count": 8, "shortest_Å": 2.51, "mean_Å": 2.85}}, "charge_e": 2.12, "volume_Å³": 6.7, "moment_μB": 0.0, "cell's_moment_μB": 0.2}, "at_the_start": {"neighbours": {"N": {"count": 3, "shortest_Å": 1.74, "mean_Å": 1.77}, "Ti": {"count": 7, "shortest_Å": 2.67, "mean_Å": 2.85}}, "charge_e": 2.2, "volume_Å³": 7.0, "moment_μB": 0.0, "cell's_moment_μB": 0.0, "atoms_near": "N 1.56 0.07 -0.76; N 0.19 -1.49 0.94; N -1.60 0.00 -0.82; Ti -1.29 1.90 -1.36; Ti -0.32 2.33 1.30; Ti 2.21 -1.62 0.19; Ti -2.00 -1.91 -0.34; N 1.50 1.55 1.80; N 0.45 2.74 -0.57; Ti 2.18 2.03 -0.06; Ti -2.67 0.66 1.17; N -1.14 1.00 2.67; Ti -1.10 -1.17 2.63; O -2.13 2.37 0.37; O -0.89 -2.46 -1.93; O -0.59 1.22 -3.08; N -2.67 -1.38 1.50"}, "at_the_top": {"neighbours": {"N": {"count": 3, "shortest_Å": 1.68, "mean_Å": 1.7}, "Ti": {"count": 3, "shortest_Å": 2.54, "mean_Å": 2.77}}, "charge_e": 3.02, "volume_Å³": 4.5, "moment_μB": 0.0, "cell's_moment_μB": 1.6, "atoms_near": "N 1.57 0.59 -0.02; N -1.57 0.62 -0.08; N 0.05 -1.17 1.27; O -0.78 -1.78 -1.18; Ti -2.02 -1.46 0.47; Ti 2.16 -1.08 1.19; O -0.54 1.69 -2.34; O 1.74 -1.01 -2.29; Ti -1.30 2.68 -0.77; N 0.39 3.10 0.18; Ti -0.83 -0.68 3.12; Ti 3.02 0.52 -1.47; Ti 2.16 2.54 0.73; Ti -2.63 1.20 1.89; N -0.98 1.34 3.10; Ti 0.40 -2.30 -2.68; N -2.59 -0.87 2.28"}, "moving_most_across_the_top": "the guest", "at_the_end": {"neighbours": {"N": {"count": 2, "shortest_Å": 1.71, "mean_Å": 1.73}, "O": {"count": 2, "shortest_Å": 1.67, "mean_Å": 1.68}, "Ti": {"count": 4, "shortest_Å": 2.79, "mean_Å": 2.95}}, "charge_e": 3.22, "volume_Å³": 3.1, "moment_μB": 0.0, "cell's_moment_μB": 0.7}, "jump_Å": 1.55, "neighbours_left_behind": 5, "other_atoms_that_moved_over_1_Å": ["O 1.1"], "band": [[0.0, 0.0], [0.1, 0.04], [0.6, 0.29], [1.0, 0.38], [1.3, 0.06], [1.4, 0.26], [1.8, -0.35], [1.7, -0.6], [1.6, -0.87], [1.6, -0.92]], "other_bands'_tops_eV": ["0.79"], "moved_with_spin": false, "rise_in_the_cell's_pressure_from_start_to_top_GPa": -0.44, "estimated_change_at_a_relaxed_volume_eV": {"barrier": 0.0}}}], "run_times": ["r²SCAN relaxations and elastic bands in our DFT code, for a hop into a vacancy, 4 runs (119 atoms): 23 to 35 s each on one H200.", "searches for lower electronic states, and single points in r²SCAN, PBEsol and RPBE, in our DFT code, 7 runs (119 to 120 atoms): 40 to 218 s each on one H200.", "a search for paths on the learned potential PET-MAD-S 1.6, 4 runs (119 atoms): 435 to 712 s each on 4 vCPUs (AMD EPYC).", "r²SCAN relaxations and elastic bands in our DFT code, for a hop into a vacancy, 4 runs (119 atoms): 439 to 1,672 s each on 16 vCPUs (AMD EPYC, AMD EPYC 9755).", "searches for lower electronic states, and single points in r²SCAN, PBEsol and RPBE, in our DFT code, 9 runs (119 to 120 atoms): 2,740 to 11,147 s each on 16 vCPUs (AMD EPYC, AMD EPYC 9755, Intel Xeon).", "r²SCAN relaxations in our DFT code, of a guest on the host's site, 4 runs (120 atoms): 108 to 231 s each on 8 vCPUs (AMD EPYC).", "r²SCAN relaxation of an element's crystal in our DFT code, 2 runs (2 atoms): 8 to 15 s each on 8 vCPUs (AMD EPYC).", "PBEsol relaxation of an element's crystal in our DFT code, 2 runs (2 atoms): 12 to 13 s each on 8 vCPUs (AMD EPYC).", "RPBE relaxation of an element's crystal in our DFT code, 2 runs (2 atoms): 12 to 13 s each on 8 vCPUs (AMD EPYC)."]}